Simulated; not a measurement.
{"title": "K dissolved in TaSi₂", "series": ["Guests in TaSi₂, on the Si site", "Guests in TaSi₂, on the Ta site", "K in silicides, on a metal's site", "K in silicides, on a non-metal's site"], "method": "Plane-wave PAW DFT in our DFT code, in a neutral periodic cell of the ideal crystal, of fixed size, at 0 K, with no zero-point energy or spin–orbit coupling. The learned potential PET-OMat-S 1.0 proposed starting structures, and gives none of the values. r²SCAN relaxed them with quicker settings: a 2×2×2 k-mesh, a smearing of 0.2 eV, coarser grids, larger cores for a host's late metals, and plane waves that fade out around 390 eV. r²SCAN's energies are single points at those structures, on a 5×5×5 mesh (interpolated from a coarser one) with that cutoff at 390 eV and a search for lower electronic and magnetic states, and are extrapolated from a smearing of 0.1 eV to none. PBEsol, RPBE and optB86b-vdW gave single points on the coarse mesh, with spin only where r²SCAN has moments and with those structures stretched to each one's own lattice, and take r²SCAN's correction for the mesh. Tantalum has 13 valence electrons.", "definitions": "A solution energy is that of putting one guest atom in the crystal, and is positive where that costs energy. The guest comes from body-centred cubic K. A removed host atom goes to a reservoir at either of two limits. Each is where the host meets that pure element (body-centred cubic Ta; diamond-cubic Si) or, if that comes first, where the other element's vacancies cost nothing. Each method has its own limits, which are named as in r²SCAN. These are outer bounds, which ignore antisites, the host's other compounds and any that the guest would form. A relaxation volume is by how much the defect would swell the crystal at a fixed shape (which the bulk modulus also assumes), from the cell's pressure. The strain energy is roughly what that swelling would take off the solution energy, and hasn't been taken off. A route's highest saddle includes the making of any vacancy, and so is its activation energy in equilibrium, along its easiest direction. Routes and sites that aren't listed aren't compared, and may be lower.", "known_errors": "These solution energies haven't been checked against measurements. In compounds, activation energies were on average 51% off the measured ones, and 9 of 10 were too high. That misses our mark for the values. In tests, a final mesh 1.6 times as dense moved 9 solution energies by 0.03 eV on average (0.9% of their size, and 0.06 eV at most). Cells of twice the size moved 15 solution energies by 0.05 eV on average (1.4% of their size, and 0.19 eV at most). VASP in our DFT code's place moved 9 solution energies by 0.01 eV on average (0.3% of their size, and 0.03 eV at most).", "host": {"name": "TaSi₂", "structure": "CrSi₂ type", "space_group": "P6_222 (180)", "r²SCAN lattice constants, Å": [4.777, 4.777, 6.556], "r²SCAN bulk modulus, GPa": 196, "supercell": "162 sites, at least 13.11 Å from their images", "formation energy, eV per atom": {"r²SCAN": -0.46, "PBEsol": -0.58, "RPBE": -0.44, "optB86b-vdW": -0.45}, "r²SCAN mean Bader charges, e": {"Ta": 0.94, "Si": -0.47}, "r²SCAN chemical potentials, in eV from the pure elements'": {"Ta-rich": {"Ta": 0.0, "Si": -0.69}, "Si-rich": {"Ta": -1.38, "Si": 0.0}}}, "sites": {"on the Ta site": {"solution energy, eV": {"against pure Ta": {"r²SCAN": 7.17, "PBEsol": 6.59, "RPBE": 6.83, "optB86b-vdW": 6.26}, "Ta-rich": {"r²SCAN": 7.17, "PBEsol": 6.59, "RPBE": 6.83, "optB86b-vdW": 6.26}, "Si-rich": {"r²SCAN": 5.8, "PBEsol": 4.85, "RPBE": 5.49, "optB86b-vdW": 4.9}}, "agreement": "r²SCAN, PBEsol, RPBE and optB86b-vdW put its value against pure Ta from 6.26 to 7.17 eV, a spread of 13% of r²SCAN's value.", "in r²SCAN": {"guest's nearest atoms' distances, Å": {"Si": [2.67, 2.67, 2.68, 2.68, 2.81, 2.81, 2.81, 2.81, 2.91, 2.91], "Ta": [3.27, 3.27, 3.27, 3.27]}, "guest's Bader charge, e": 0.44, "guest's Bader volume, Å³": 12.2, "guest's moment, μB": 0.0, "relaxation volume, Å³": 13.9, "those distances in the perfect crystal, Å": {"Si": [2.6, 2.6, 2.6, 2.6, 2.72, 2.72, 2.72, 2.72, 2.83, 2.83], "Ta": [3.24, 3.24, 3.24, 3.24]}, "guest's distance from the site, Å": 0.0, "largest move of a host atom, Å": 0.11, "strain energy of the fixed cell, eV": 0.05, "atoms around the guest (x y z from it, Å)": "Si 1.21 0.67 2.29; Si -1.21 -0.67 2.29; Si -1.21 0.67 -2.29; Si 1.21 -0.67 -2.29; Si 2.47 -1.34 0.04; Si -2.47 1.34 0.04; Si -2.47 -1.34 -0.04; Si 2.47 1.34 -0.04; Si 0.00 -2.91 0.00; Si 0.00 2.91 0.00; Ta -1.20 -2.08 -2.22; Ta 1.20 2.08 -2.22; Ta 1.20 -2.08 2.22; Ta -1.20 2.08 2.22"}}, "on the Si site": {"solution energy, eV": {"against pure Si": {"r²SCAN": 6.73, "PBEsol": 6.64, "RPBE": 6.68, "optB86b-vdW": 6.13}, "Ta-rich": {"r²SCAN": 6.04, "PBEsol": 5.77, "RPBE": 6.02, "optB86b-vdW": 5.45}, "Si-rich": {"r²SCAN": 6.73, "PBEsol": 6.64, "RPBE": 6.68, "optB86b-vdW": 6.13}}, "agreement": "r²SCAN, PBEsol, RPBE and optB86b-vdW put its value against pure Si from 6.13 to 6.73 eV, a spread of 9% of r²SCAN's value.", "in r²SCAN": {"guest's nearest atoms' distances, Å": {"Si": [2.75, 2.75, 2.81, 2.86, 2.87, 3.09, 3.1, 3.26, 3.26], "Ta": [2.78, 2.79, 2.85, 2.85, 3.0]}, "guest's Bader charge, e": 0.45, "guest's Bader volume, Å³": 12.3, "guest's moment, μB": 0.0, "relaxation volume, Å³": 15.7, "those distances in the perfect crystal, Å": {"Si": [2.55, 2.55, 2.62, 2.83, 2.83, 3.15, 3.15], "Ta": [2.6, 2.6, 2.72, 2.72, 2.83]}, "guest's distance from the site, Å": 0.01, "largest move of a host atom, Å": 0.21, "strain energy of the fixed cell, eV": 0.06, "atoms around the guest (x y z from it, Å)": "Si -1.25 0.74 2.33; Si 0.02 -1.44 -2.34; Ta 1.34 -0.72 2.33; Ta 0.04 1.52 -2.34; Si -2.43 -1.40 0.00; Ta -2.44 1.48 0.02; Ta 0.06 -2.85 -0.02; Si 2.55 -1.30 0.05; Si 0.15 2.86 -0.05; Ta 2.60 1.50 0.00; Si -1.09 -1.95 2.14; Si -2.23 0.03 -2.15; Si 2.44 0.04 -2.16; Si 1.25 2.10 2.16"}}}, "compared": {"Ta-rich": {"lowest of these sites": {"r²SCAN": "Si site", "PBEsol": "Si site", "RPBE": "Si site", "optB86b-vdW": "Si site"}, "each route's highest saddle over the guest on its lowest site, or in a pair with a vacancy where that lies lower, eV": {"by Si vacancies": {"r²SCAN": 2.64, "PBEsol": 2.6, "RPBE": 2.45, "optB86b-vdW": 2.47}}, "such a pair's depth under the lowest site, with its vacancy paid for and with no clusters, eV": {"on Si sites": {"r²SCAN": 0.88, "PBEsol": 0.56, "RPBE": 0.74, "optB86b-vdW": 0.59}}}, "Si-rich": {"lowest of these sites": {"r²SCAN": "Ta site", "PBEsol": "Ta site", "RPBE": "Ta site", "optB86b-vdW": "Ta site"}, "each route's highest saddle over the guest on its lowest site, eV": {"by Si vacancies": {"r²SCAN": 3.38, "PBEsol": 4.71, "RPBE": 3.56, "optB86b-vdW": 3.79}}}}, "run_times": ["r²SCAN relaxation of the perfect supercell, in our DFT code (162 atoms): 145 s on 16 vCPUs (AMD EPYC).", "r²SCAN single points at the full cutoff, on the fine mesh with a search for lower electronic states, and on the coarse mesh, in our DFT code (162 atoms): 557 s on 32 vCPUs (AMD EPYC).", "single points in PBEsol, RPBE, optB86b-vdW, in our DFT code (162 atoms): 196 s on 8 vCPUs (AMD EPYC).", "relaxations of a reference crystal or molecule in each functional, in our DFT code, 8 runs (1 to 9 atoms): 5 to 43 s each on 8 vCPUs (AMD EPYC).", "a search for single sites' forms with the learned potential PET-OMat-S 1.0, which only proposes structures, 2 runs (162 atoms): 51 to 55 s each on 4 vCPUs (Intel Xeon).", "r²SCAN relaxations of one site, in our DFT code, 2 runs (162 atoms): 124 to 272 s each on 8 vCPUs (AMD EPYC 9755, Intel Xeon Platinum 8375C).", "r²SCAN single points at the full cutoff, on the fine mesh with a search for lower electronic states, and on the coarse mesh, in our DFT code, 2 runs (162 atoms): 32 to 33 s each on one H100.", "single points in PBEsol, RPBE, optB86b-vdW, in our DFT code, 2 runs (162 atoms): 11 to 12 s each on one H100."]}